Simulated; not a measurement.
{"formula": "Cs3SnSb3", "space_group": "Cm", "property": "Mössbauer parameters", "of": {"nucleus": "121Sb"}, "method": {"name": "r²SCAN+rVV10", "program": "dft", "known_error": "These runs use's own PAW data, which differ from the ground state's."}, "notes": ["The parameters are for atoms at rest. Velocities are for the γ ray of 37.13 keV. The coupling is eQVzz, for the ground level's tabulated quadrupole moment Q of −543 mb (Stone, IAEA, INDC(NDS)-0833, 2021). A site's number counts its element's sites in the structure's order.", "Spin–orbit coupling is left out, which can move the gradients at and beside Sn and Sb. In our tests it moved some heavy elements' by next to nothing, and Bi's in Bi₂Se₃ by over half."], "caution": "The crystal's structure or ground state is in some doubt; see the notes after the results.", "values": {"sites": {"Sb1": {"isomer_shift_mm_per_s": -1.15, "quadrupole_coupling_mm_per_s": 14.39, "Vzz_1e21_V_per_m2": -32.8, "asymmetry": 0.44, "Vzz_axis": "at 81° to its shortest bond (to Sb)"}, "Sb2": {"isomer_shift_mm_per_s": 0.08, "quadrupole_coupling_mm_per_s": 11.39, "Vzz_1e21_V_per_m2": -26.0, "asymmetry": 0.46, "Vzz_axis": "at 85° to its shortest bond (to Sn)"}, "Sb3": {"isomer_shift_mm_per_s": -0.43, "quadrupole_coupling_mm_per_s": 22.73, "Vzz_1e21_V_per_m2": -51.8, "asymmetry": 0.38, "Vzz_axis": "at 89° to its shortest bond (to Sb)"}}, "mean_isomer_shift_mm_per_s": -0.5}, "structure": {"cell": {"a": 18.917, "b": 4.376, "c": 7.5, "beta": 97.83}, "sites": [["Cs", "2a", 0, 0, 0], ["Cs", "2a", 0.2918, 0, 0.7432], ["Cs", "2a", 0.5882, 0, 0.5005], ["Sn", "2a", 0.2101, 0, 0.2488], ["Sb", "2a", 0.3655, 0, 0.2462], ["Sb", "2a", 0.6714, 0, 0.0049], ["Sb", "2a", 0.9175, 0, 0.4784]], "relaxed_in": "r²SCAN+rVV10", "starting_structure": "a calculated one, made by putting other elements into a structure from the Materials Project or the Crystallography Open Database and relaxing it with the learned potential PET-OMat"}, "ground_state": {"method": "r²SCAN+rVV10", "program": "dft", "energy_above_hull_meV_per_atom": 28, "magnetic_order": "none"}, "notes_on_the_results": {"notes": ["By Löwdin's projections in the DFT code, Sb1's valence shell holds 1.66 s and 3.26 p electrons, of which the p orbital along the axis of Vzz holds 1.30 electrons, and the two across it 0.98 each on average; Sb2's valence shell holds 1.61 s and 3.65 p electrons, of which the p orbital along the axis of Vzz holds 1.43 electrons, and the two across it 1.11 each on average; Sb3's valence shell holds 1.66 s and 3.54 p electrons, of which the p orbital along the axis of Vzz holds 1.54 electrons, and the two across it 1.00 each on average. These counts move charge from anions to cations, so they compare only between sites with like neighbours, and to about 0.03 electron. In our tests such counts followed large changes of a gradient, but not always those of about 10%. In a few test crystals an s electron was worth about −19 mm/s of shift, and a p electron +1.", "The isomer shift is against InSb, from the density at the nucleus by a straight line that is fitted to the measured shifts of 16 sites. How well it ranks similar crystals hasn't been tested.", "The remaining notes are on the crystal's structure and ground state.", "The ground state's bands, in r²SCAN+rVV10, touch or overlap only slightly, and that functional can close a real gap."]}, "run_times": {"this_property": ["r²SCAN+rVV10 single point with electric field gradients (7 atoms, 1,440 k-points): 69 s on 16 vCPUs (Intel Xeon).", "r²SCAN+rVV10 single point with electric field gradients on a coarser k-mesh as a check (7 atoms, 756 k-points): 59 s on 4 vCPUs (Intel Xeon).", "r²SCAN+rVV10 single point (7 atoms, 135 k-points): 59 s on 4 vCPUs (Intel Xeon).", "Together these used 26 vCPU-minutes."]}}